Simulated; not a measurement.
{"formula": "LaYCu2O2Te2", "space_group": "P4mm", "property": "elastic stiffness", "method": {"name": "r²SCAN, from the stresses under strains of about 1% with the atoms relaxed, at 0 K", "program": "dft", "known_error": "In our tests of r²SCAN on semiconductors and insulators without moments, the bulk modulus was typically 6% from the measured one (167 crystals), and the shear modulus 4%, mostly too high (57)."}, "notes": ["The constants are the independent ones, in Voigt's notation, with x along a and y in the plane of a and b.", "The values leave out spin–orbit coupling.", "The remaining notes are on the crystal's structure and ground state.", "r²SCAN puts Cu's and Ag's filled d levels too high, so such a compound's gap is typically 0.6 to 1.1 eV too narrow, and can close.", "With spin–orbit coupling a gap in r²SCAN is usually too narrow, so it needn't be nearer the real one than the gap without."], "structure": {"cell": {"a": 4.079, "c": 9.401}, "sites": [["La", "1a", 0, 0, 0], ["Y", "1b", 0.5, 0.5, 0.24], ["Cu", "2c", 0.5, 0, 0.6211], ["O", "2c", 0.5, 0, 0.1323], ["Te", "1a", 0, 0, 0.4416], ["Te", "1b", 0.5, 0.5, 0.7997]], "relaxed_in": "r²SCAN", "starting_structure": "a calculated one from the Open Quantum Materials Database"}, "values": {"bulk_modulus_GPa": null, "shear_modulus_GPa": null, "young_modulus_GPa": null, "poisson_ratio": null, "elastically_stable": null, "elastic_constants_GPa": {"C11": 158, "C12": 42.6, "C13": 52.3, "C33": 95.0, "C44": -0.4, "C66": 38.4}, "density_g_per_cm3": 6.82}, "ground_state": {"method": "r²SCAN", "program": "dft", "energy_above_hull_meV_per_atom": 38, "magnetic_order": "none"}, "notes_on_the_results": {"notes": ["No moduli are given, since the strain ε₄ costs too little to tell whether the crystal is mechanically stable."]}, "run_times": {"this_property": ["r²SCAN relaxation in a fixed cell for the elastic constants, 2 runs (8 atoms, 147 k-points): 16 s (5 steps) and 18 s (6 steps) on 16 vCPUs (AMD EPYC).", "r²SCAN relaxation in a fixed cell for the elastic constants, 3 runs (8 atoms, 147 k-points): from 24 s (3 steps) to 44 s (4 steps) on 4 vCPUs (AMD EPYC), summing to 98 s.", "Together these used 16 vCPU-minutes."]}}